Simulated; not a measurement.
{"formula": "ScAs", "space_group": "Fm-3m", "property": "core-level binding energy in X-ray photoemission", "of": {"line": "As 3d5/2"}, "method": {"name": "HSE06 without the valence electrons' spin–orbit coupling, with a core electron taken out of one atom in a supercell of 32 atoms, and the valence electrons relaxed (ΔSCF)", "program": "The DFT code for the core holes in HSE06, with its own PAW data, and the DFT code for the rest", "known_error": "In our tests without moments, this calculation in HSE06 put 15 measured lines of elements past Ti too low by 0.4 to 2.8 eV, so only differences between one element's crystals should be set against measurements. None of those tests took the electron out of a crystal that is treated as having no gap, as is done here."}, "notes": ["The energies are the calculation's own, with no measured line to set their scale. In the supercell, the DFT code's search for a lower state of the electrons was off. Satellites, vibrations and surfaces are left out."], "values": {"binding_energy_from_the_fermi_level_eV": 39.6, "counted_from": "the Fermi level"}, "structure": {"cell": {"a": 5.475}, "sites": [["Sc", "4a", 0, 0, 0], ["As", "4b", 0.5, 0.5, 0.5]], "relaxed_in": "r²SCAN", "starting_structure": "a measured one from the Crystallography Open Database"}, "ground_state": {"method": "r²SCAN", "program": "dft", "energy_above_hull_meV_per_atom": 0, "magnetic_order": "none"}, "notes_on_the_results": {"notes": ["The same calculation in plain r²SCAN gives 40.46 eV. Part of that difference is the core's own, and alike in all of the element's crystals.", "The energies include +0.13 eV, by which a finer search of the k-points moves their zero in the ground state's own functional.", "In rigid bands the hole's electron would lie 0.38 eV above the Fermi level on average, so it was taken out of the supercell. The charged supercell's potential is aligned by the far atoms, with no other correction for its images. The crystal may not screen that charge fully, which would leave the energy a little too low. We haven't tested the supercell's size in HSE06.", "With the hole, the DFT code held the valence electrons' net moment at zero.", "The DFT code warns that the potential far from the hole isn't as flat as this method assumes, so the alignment is less sure here."]}, "run_times": {"this_property": ["HSE06 single point (2 atoms, 8×8×8 k-mesh): 8 s on 16 vCPUs (AMD EPYC).", "r²SCAN single point (2 atoms, 8×8×8 k-mesh): 2 s on 4 vCPUs (AMD EPYC).", "HSE06 ΔSCF core-level binding energy from a ground state and a spin-polarised core-hole run (32 atoms, 32 k-points): 2.5 min on 16 vCPUs (AMD EPYC).", "r²SCAN ΔSCF core-level binding energy from a ground state and a spin-polarised core-hole run (32 atoms, 32 k-points): 75 s on 16 vCPUs (Intel Xeon).", "Together these used 63 vCPU-minutes."]}}